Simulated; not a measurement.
{"material": "amorphous Sb₄₃Ge₂₅Te₃₂", "family": "infrared chalcogenide glasses", "design": {"base": "Sb", "second": "Ge", "second_percent": 25, "third": "Te", "third_percent": 32, "fourth": null, "fourth_percent": 0}, "nominal_atomic_percent": {"Ge": 25.0, "Sb": 43.0, "Te": 32.0}, "method": "A learned potential (a NEP) cooled 6 melts of about 99 atoms (starting temperature 1200 K) at 0.7 K/ps, under 0.3 GPa, and another, PET-MAD, annealed them. r²SCAN+rVV10 then relaxed each glass's atoms and volume at 0 K. The melts were cooled under a load, which was chosen to bring six trial glasses near their measured densities. So fast a quench leaves more disorder than a real glass has, and the composition may really crystallise or unmix. The cells were relaxed in r²SCAN+rVV10 at one k-point, without spin, first by VASP and then more tightly by our DFT code, which moved a cell's atoms by up to 0.65 Å. The density, the neighbours, the spectrum and HSE06's levels are our DFT code's, of the cells as it left them. The moduli, the formation energy and any dielectric constant are VASP's, of the cells as VASP had left them. A cell counts as relaxed if no force is over 0.15 eV/Å. A learned potential proposes how the ions follow a strain or a field, and directions in which it slides are pinned. That can leave one cell's modulus a fifth too high. The moduli are Voigt's averages, an upper bound. Neighbours are counted within 0.4 Å of the sum of their covalent radii but not across four-membered rings, and their means are over the atoms. The mean bond length averages each kind of bond's median. The formation energy is from the elements' crystals and molecules, whose runs had their own cutoff and k-meshes, with no correction. The electrons' responses are plain r²SCAN's. The spectrum is our DFT code's, of independent electrons on a 2×2×2 mesh, with the empty bands raised by HSE06's shift. Tauc's line is fitted where α is 100,000 to 400,000 per cm. The index is at 1550 nm, from that spectrum alone. The index leaves out the defects' absorption, below the Tauc gap or under 0.25 eV in r²SCAN. A nearly gapless cell's index can be a fifth from the others'. The gap between a cell's HSE06 levels is left out where its gap at Γ in r²SCAN+rVV10 is under 0.25 eV, as such a cell may have a lower state with spin. In plain r²SCAN the mean gap of the cells whose HSE06 gaps are given is 0.40 eV at Γ, but 0.16 eV on the spectrum's mesh, so a gap at Γ can overstate a cell's band gap.", "check_against_measurements": {"summary": "Against measurements on chalcogenide films and glasses, this method's mean error, and its root-mean-square error in a change, were: density 3% low and 4% (32 cases, and 1 with no value); Young's modulus 14% low and 20% (32 cases); index 7% high and 11% (18 cases); dielectric constant κ 4% high and 24% (8 cases, and 2 with no value); Tauc gap 22% low and 29% (27 cases). Over amorphous materials of all sorts, they were 1% high and 2% for 50 bond lengths, and 1% high and 13% for 53 coordination numbers. Between like materials the Tauc gap did no better than predicting no change. There were too few cases to judge dielectric constant κ. No formation energy or thermal conductivity was compared. The check didn't have our DFT code's relaxation, spectra and levels, so the errors with those are untested.", "properties": {"density": {"bar": "met", "least_change_taken_as_resolved": "10%"}, "Young's modulus": {"bar": "missed, with an error in a change of 20%, against a bar of 13% and 44% for predicting no change", "least_change_taken_as_resolved": "22%"}, "refractive index": {"bar": "missed, with an error in a change of 11%, against a bar of 3.5% and 22% for predicting no change", "least_change_taken_as_resolved": "13%"}, "mean bond length": {"bar": "missed, with an error in a change of 2.7% among films, against a bar of 2% and 22% for predicting no change", "least_change_taken_as_resolved": "4%"}, "mean coordination number": {"bar": "missed, with an error in a change of 13% (15% among films), against a bar of 10% and 69% for predicting no change", "least_change_taken_as_resolved": "17%"}}, "failed": {"Tauc gap, between like materials": "an error in a change of 29%, against a bar of 9% and 24% for predicting no change"}}, "density_g_per_cm3": {"mean": 5.873, "standard_error": 0.023, "cells": 6}, "youngs_modulus_gpa": null, "refractive_index": null, "tauc_gap_ev": {"mean": 0.235, "standard_error": 0.072, "cells": 6}, "mean_coordination": {"mean": 3.023, "standard_error": 0.033, "cells": 6}, "mean_bond_length_angstrom": {"mean": 2.771, "standard_error": 0.007, "cells": 6}, "formation_energy_ev_per_atom": {"mean": 0.087, "standard_error": 0.002, "cells": 6}, "reuss_lower_bound_on_youngs_modulus_gpa": null, "neighbours": {"Ge": {"Ge": {"number": 0.886, "median_distance_angstrom": 2.499}, "Sb": {"number": 1.315, "median_distance_angstrom": 2.698}, "Te": {"number": 1.564, "median_distance_angstrom": 2.691}}, "Sb": {"Ge": {"number": 0.766, "median_distance_angstrom": 2.698}, "Sb": {"number": 1.633, "median_distance_angstrom": 2.913}, "Te": {"number": 0.766, "median_distance_angstrom": 2.878}}, "Te": {"Ge": {"number": 1.22, "median_distance_angstrom": 2.691}, "Sb": {"number": 1.026, "median_distance_angstrom": 2.878}}}, "spectrum": {"note": "Near and below the gap it includes the defect states that so fast a quench leaves. There one cell's transition can dominate, and so coarse a mesh can exaggerate it.", "photon_energy_ev": [0.2, 0.7, 1.2, 1.7, 2.2, 2.7, 3.2], "epsilon_2": [0.0, 16.603, 20.129, 22.347, 23.033, 21.673, 19.202]}, "each_cells_hse06_gap_between_levels_at_gamma_ev": [null, 0.567, 0.617, 0.665, 0.455, null], "hse06_shift_of_the_spectrum_ev": 0.204, "each_cells_refractive_index": [5.929, null, 5.744, null, 5.791, 5.639], "notes_on_the_results": {"why_null": "Values of refractive_index and each_cells_refractive_index that aren't known to be sound are left out. Values of youngs_modulus_gpa and reuss_lower_bound_on_youngs_modulus_gpa that aren't known to be sound are left out.", "remarks": ["Cell 1 gave no response to a field. As VASP had left it, its gap in r²SCAN is under 0.25 eV, which is too narrow for a finite field.", "Cell 2 gave no response to a field. As VASP had left it, its gap in r²SCAN is under 0.25 eV on the spectrum's finer mesh, which is too narrow for a finite field, and its response is left out.", "Cell 3 gave no response to a field. The electrons didn't reach self-consistency.", "Cell 4 gave no response to a field. As VASP had left it, its gap in r²SCAN is under 0.25 eV on the spectrum's finer mesh, which is too narrow for a finite field, and its response is left out.", "HSE06's highest filled and lowest empty levels at Γ may be a defect's.", "HSE06's shift is how much further apart it puts the six levels on each side of the gap, on average, than r²SCAN does.", "Tauc's line is fitted to the cells' mean r²SCAN spectrum of independent electrons, raised by HSE06's shift, where α is 100,000 to 400,000 cm⁻¹.", "The cells that have a spectrum have a mean density of 5.873 g/cm³."]}, "run_times": ["melt and quench on a learned NEP in LAMMPS, and an anneal on PET-MAD-S 1.6, 6 runs (97 to 101 atoms): 701 to 969 s each on 4 vCPUs (AMD EPYC, Intel Xeon).", "r²SCAN+rVV10 relaxation in our DFT code, 6 runs (97 to 101 atoms): 56 to 113 s each on 8 vCPUs (AMD EPYC, Intel Xeon).", "r²SCAN optical spectrum and HSE06 levels in our DFT code, 6 runs (97 to 101 atoms): 117 to 289 s each on 16 vCPUs (AMD EPYC, Intel Xeon)."]}